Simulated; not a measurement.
{"formula": "Li3Cd2RhO6", "space_group": "C2/m", "property": "band gap", "method": {"name": "HSE06, without phonons or spin–orbit coupling", "program": "dft", "known_error": "In our one test on a magnet of a 4d or 5d metal HSE06's gap was about 2 eV wider than the measured one, and in 44 magnetic insulators of 3d metals it missed by 0.7 eV on average."}, "notes": ["Whether the gap is direct is judged in the zone of the magnetic cell, which is twice as large as the crystal's primitive cell and folds its bands.", "The remaining notes are on the crystal's structure and ground state.", "Without a U, r²SCAN can turn an insulating oxide or halide with moments into a metal.", "r²SCAN can give a metal moments that are too large, or that the real one lacks, and can choose the wrong order."], "caution": "Some of these results are doubtful; see the notes after them.", "structure": {"cell": {"a": 5.453, "b": 9.84, "c": 5.123, "beta": 109.02}, "sites": [["Li", "2a", 0, 0, 0], ["Li", "4g", 0, 0.3689, 0], ["Cd", "4h", 0, 0.1712, 0.5], ["Rh", "2d", 0, 0.5, 0.5], ["O", "4i", 0.273, 0, 0.7326], ["O", "8j", 0.2159, 0.359, 0.7417]], "relaxed_in": "r²SCAN", "starting_structure": "a calculated one from the Alexandria database"}, "values": {"band_gap_eV": 0.61, "gap_type": "indirect", "least_direct_gap_eV": 0.75}, "ground_state": {"method": "r²SCAN", "program": "dft", "energy_above_hull_meV_per_atom": 74, "band_gap_eV": 0.0, "magnetic_order": "antiferromagnetic", "kind_of_order_is_decided_in_this_method": false}, "notes_on_the_results": {"notes": ["HSE06 can hold up moments and open a false gap in a compound of a 4d or 5d metal that is really a metal, as many ruthenates and molybdates are.", "The structure was relaxed as a metal's, since r²SCAN leaves it no gap.", "The remaining notes are on the crystal's structure and ground state.", "The magnetic order is undecided, since the lowest states are too close to rank with confidence.", "The ground state leaves out spin–orbit coupling, which is strong on Rh, and can change or remove the moments, and with them the order and any gap."]}, "run_times": {"this_property": ["HSE06 single point with band energies, 2 runs (24 atoms, 75 k-points, spin-polarised): 3.1 min (bands at 5 k-points) and 3.9 min (bands at 12 k-points) on 16 vCPUs (Intel Xeon).", "HSE06 single point with band energies (24 atoms, 75 k-points, bands at 12 k-points, spin-polarised): 2.0 min on 32 vCPUs (Intel Xeon).", "PBEsol+U single point, 5 runs (24 atoms, 12 k-points, spin-polarised): 7 to 20 s each on 4 vCPUs (Intel Xeon), summing to 65 s.", "PBEsol+U search for the lowest filling of the orbitals (24 atoms, 12 k-points, spin-polarised, light settings): 2.2 min on 4 vCPUs (Intel Xeon).", "Together these used 3.2 vCPU-hours."]}}